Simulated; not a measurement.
{"formula": "BaMg30MnO32", "space_group": "P4/mmm", "property": "electric field gradients and quadrupole couplings", "method": {"name": "r²SCAN+U (U = 1.7 eV on Mn)", "program": "dft", "known_error": "In our tests on 74 crystals, none a known magnet or with a U, 83 quadrupole couplings lay typically 10% from the measured ones, but small ones can be far off, and in four salts with nearly degenerate d orbitals Fe's Mössbauer splittings were mostly 1.6 to 3 times too large."}, "notes": ["The gradients are for atoms at rest. Vzz is the tensor's principal value of largest size. A coupling is the size of eQVzz/h, for the isotope's tabulated quadrupole moment Q (Stone, IAEA, INDC(NDS)-0833, 2021). A site's number counts its element's sites in the structure's order.", "The gradients are those of the magnetic state, whose order, uneven filling of the orbitals or slight distortion can give a site a gradient or an asymmetry that the structure's symmetry forbids. Where it makes a site's atoms differ, the largest is given. An NQR line leaves out the hyperfine field of that order, which would split it.", "The remaining notes are on the crystal's structure and ground state.", "In our tests on oxides of divalent Mn or Ni, the gap in r²SCAN with a U was mostly too narrow, by up to 1.8 eV.", "r²SCAN+U can choose the wrong magnetic order, or give one to a crystal that really has none."], "caution": "Some of these results are doubtful; see the notes after them.", "structure": {"cell": {"a": 8.559, "c": 8.562}, "sites": [["Ba", "1a", 0, 0, 0], ["Mg", "1b", 0, 0, 0.5], ["Mg", "1d", 0.5, 0.5, 0.5], ["Mg", "2e", 0, 0.5, 0.5], ["Mg", "2f", 0, 0.5, 0], ["Mg", "4j", 0.2562, 0.2562, 0], ["Mg", "4k", 0.2507, 0.2507, 0.5], ["Mg", "8s", 0.2572, 0, 0.2573], ["Mg", "8t", 0.2498, 0.5, 0.2519], ["Mn", "1c", 0.5, 0.5, 0], ["O", "2g", 0, 0, 0.2786], ["O", "2h", 0.5, 0.5, 0.2579], ["O", "4i", 0, 0.5, 0.2565], ["O", "4l", 0.2781, 0, 0], ["O", "4m", 0.2553, 0, 0.5], ["O", "4n", 0.2486, 0.5, 0], ["O", "4o", 0.2507, 0.5, 0.5], ["O", "8r", 0.2498, 0.2498, 0.2496]], "relaxed_in": "r²SCAN+U (U = 1.7 eV on Mn)", "starting_structure": "a calculated one from the Materials Project"}, "values": {"sites": {"Ba": {"Vzz_1e21_V_per_m2": 0.47, "asymmetry": 0.0, "isotope": "137Ba", "quadrupole_coupling_size_MHz": 2.69, "highest_NQR_line_MHz": 1.34}, "Mg1": {"Vzz_1e21_V_per_m2": -4.72, "asymmetry": 0.0, "isotope": "25Mg", "quadrupole_coupling_size_MHz": 22.7, "highest_NQR_line_MHz": 6.82}, "Mg2": {"Vzz_1e21_V_per_m2": -0.71, "asymmetry": 0.0, "isotope": "25Mg", "quadrupole_coupling_size_MHz": 3.42, "highest_NQR_line_MHz": 1.03}, "Mg3": {"Vzz_1e21_V_per_m2": 0.72, "asymmetry": 0.27, "isotope": "25Mg", "quadrupole_coupling_size_MHz": 3.45, "highest_NQR_line_MHz": 1.02}, "Mg4": {"Vzz_1e21_V_per_m2": -4.43, "asymmetry": 0.21, "isotope": "25Mg", "quadrupole_coupling_size_MHz": 21.3, "highest_NQR_line_MHz": 6.33}, "Mg5": {"Vzz_1e21_V_per_m2": 0.53, "asymmetry": 0.9, "isotope": "25Mg", "quadrupole_coupling_size_MHz": 2.54, "highest_NQR_line_MHz": 0.682}, "Mg6": {"Vzz_1e21_V_per_m2": -0.124, "asymmetry": 0.88, "isotope": "25Mg", "quadrupole_coupling_size_MHz": 0.595, "highest_NQR_line_MHz": 0.161}, "Mg7": {"Vzz_1e21_V_per_m2": -0.41, "asymmetry": 0.78, "isotope": "25Mg", "quadrupole_coupling_size_MHz": 1.99, "highest_NQR_line_MHz": 0.546}, "Mg8": {"Vzz_1e21_V_per_m2": -0.061, "asymmetry": 0.75, "isotope": "25Mg", "quadrupole_coupling_size_MHz": 0.295, "highest_NQR_line_MHz": 0.081}, "Mn": {"Vzz_1e21_V_per_m2": 2.02, "asymmetry": 0.0, "Vzz_axis": "along c (towards a neighbouring O)", "isotope": "55Mn", "quadrupole_coupling_size_MHz": 16.1, "highest_NQR_line_MHz": 4.83}, "O1": {"Vzz_1e21_V_per_m2": -5.59, "asymmetry": 0.0, "isotope": "17O", "quadrupole_coupling_size_MHz": 3.46, "highest_NQR_line_MHz": 1.04}, "O2": {"Vzz_1e21_V_per_m2": 0.036, "asymmetry": 0.0, "isotope": "17O", "quadrupole_coupling_size_MHz": 0.022, "highest_NQR_line_MHz": 0.007}, "O3": {"Vzz_1e21_V_per_m2": 0.9, "asymmetry": 0.52, "isotope": "17O", "quadrupole_coupling_size_MHz": 0.559, "highest_NQR_line_MHz": 0.16}, "O4": {"Vzz_1e21_V_per_m2": -5.68, "asymmetry": 0.04, "isotope": "17O", "quadrupole_coupling_size_MHz": 3.52, "highest_NQR_line_MHz": 1.06}, "O5": {"Vzz_1e21_V_per_m2": 0.98, "asymmetry": 0.32, "isotope": "17O", "quadrupole_coupling_size_MHz": 0.608, "highest_NQR_line_MHz": 0.179}, "O6": {"Vzz_1e21_V_per_m2": 0.69, "asymmetry": 0.82, "isotope": "17O", "quadrupole_coupling_size_MHz": 0.43, "highest_NQR_line_MHz": 0.117}, "O7": {"Vzz_1e21_V_per_m2": -0.42, "asymmetry": 0.52, "isotope": "17O", "quadrupole_coupling_size_MHz": 0.259, "highest_NQR_line_MHz": 0.074}, "O8": {"Vzz_1e21_V_per_m2": 0.23, "asymmetry": 0.31, "isotope": "17O", "quadrupole_coupling_size_MHz": 0.14, "highest_NQR_line_MHz": 0.041}}}, "ground_state": {"method": "r²SCAN+U", "program": "dft", "energy_above_hull_meV_per_atom": 90, "magnetic_order": "ferromagnetic", "kind_of_order_is_decided_in_this_method": false}, "notes_on_the_results": {"notes": ["By Löwdin's projections, Mn's d orbitals hold 5.31 electrons, and dxy + dx²−y² − (dxz + dyz)/2 − dz² is +0.01, with z along the axis of Vzz. These counts move charge from anions to cations, so they compare only between sites with like neighbours, and to about 0.03 electron. A positive imbalance makes Vzz more positive, but uneven p orbitals, which aren't counted, often outweigh it.", "Where the asymmetry is near 1, Vzz's sign and axis say little.", "The remaining notes are on the crystal's structure and ground state.", "The magnetic order is undecided, since the lowest states are too close to rank with confidence. The spins lie 8.6 Å or more apart and hardly couple, so they would be paramagnetic at all but the lowest temperatures."]}, "run_times": {"this_property": ["r²SCAN+U single point with electric field gradients (64 atoms, 72 k-points, spin-polarised): 69 s on 16 vCPUs (Intel Xeon).", "r²SCAN+U single point (64 atoms, 72 k-points, spin-polarised): 1.7 min on 16 vCPUs (Intel Xeon).", "Together these used 46 vCPU-minutes."]}}